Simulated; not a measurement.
{"formula": "Sm3MnAlS7", "space_group": "P6_3", "property": "dielectric response", "method": {"name": "r²SCAN finite displacements for the vibrations and the Born charges, by forces and Berry phases, and HSE06 perturbation theory for the electronic permittivity, at 0 K, in its magnetic order", "program": "our DFT code", "known_error": "In our tests of this method on magnetic insulators in which HSE06 gave a value, most of them with a U, the electronic permittivity was typically 5% from the measured one (12 crystals, whose mean errors reached 10%), and the static one typically 7% (15, many measured at room temperature, whose mean errors reached 21%), but no tested crystal had 4f in the core."}, "notes": ["The indices and the reflectance, at normal incidence, hold well below the gap and above the vibrations, and the polarisability is by Clausius and Mossotti's relation. A single permittivity is a mean over directions, and the single index and the reflectance follow from the mean electronic permittivity. The principal indices are listed lowest first, and the birefringence is their spread.", "Tensors have x along a and y in the plane of a and b, and a Born tensor is that of the atom at its site's listed position, with a row for each direction of the field. An element's sites are numbered in the structure's order.", "The listed frequencies are harmonic, at Γ and transverse, with each degenerate set given once. Stability away from Γ wasn't calculated.", "The static permittivity is for a cell that keeps its shape, so it leaves out any part from a piezoelectric strain.", "The remaining notes are on the crystal's structure and ground state.", "Sm is calculated as trivalent, with its 4f electrons held in the core, so their moment and levels are left out. Its PAW file is pslibrary's, regenerated with an added f projector that was set by agreement with VASP.", "Sm's empty 4f level may really lie below the conduction band, and narrow the gap.", "r²SCAN can choose the wrong magnetic order, or give one to a crystal that really has none."], "caution": "Some of these results are doubtful; see the notes after them.", "structure": {"cell": {"a": 9.856, "c": 6.156}, "sites": [["Sm", "6c", 0.15, 0.3784, 0], ["Mn", "2a", 0, 0, 0.3104], ["Al", "2b", "1/3", "2/3", 0.4221], ["S", "2b", "1/3", "2/3", 0.784], ["S", "6c", 0.0954, 0.5745, 0.2715], ["S", "6c", 0.0991, 0.2397, 0.5751]], "relaxed_in": "r²SCAN", "starting_structure": "a calculated one from the Materials Project"}, "values": {"static_permittivity": 16.1, "electronic_permittivity": 6.32, "ionic_permittivity": 9.81, "refractive_index": 2.51, "principal_refractive_indices": [2.505, 2.505, 2.529], "birefringence": 0.023, "reflectance_below_the_gap": 0.185, "electronic_polarisability_Å3_per_formula_unit": 39.5, "static_permittivity_tensor": [[15.5, 0, 0], [0, 15.5, 0], [0, 0, 17.3]], "electronic_permittivity_tensor": [[6.28, 0, 0], [0, 6.28, 0], [0, 0, 6.39]], "born_charges_e": [{"site": "Sm", "mean": 4.12, "tensor": [[3.52, -0.15, 0.18], [-0.05, 5.04, 0.54], [0.19, 0.06, 3.79]]}, {"site": "Mn", "mean": 2.29, "tensor": [[1.95, -0.01, 0], [0.01, 1.95, 0], [0, 0, 2.97]]}, {"site": "Al", "mean": 2.62, "tensor": [[2.41, 0.05, 0], [-0.05, 2.41, 0], [0, 0, 3.03]]}, {"site": "S1", "mean": -2.38, "tensor": [[-2.25, -0.01, 0], [0.01, -2.25, 0], [0, 0, -2.65]]}, {"site": "S2", "mean": -2.34, "tensor": [[-2.55, 0.26, 0.23], [0.28, -2.46, -0.15], [0.38, -0.13, -2.02]]}, {"site": "S3", "mean": -2.62, "tensor": [[-2.68, -0.05, 0.13], [-0.14, -2.28, -0.43], [0.06, -0.23, -2.89]]}], "infrared_active_frequencies_cm-1": [51, 79, 90, 92, 131, 146, 154, 166, 172, 183, 207, 209, 216, 224, 238, 260, 268, 285, 298, 358, 432, 475], "permittivity_that_each_adds": [0.04, 0.05, 0.09, 0.08, 0.03, 2.3, 1.02, 0.22, 1.9, 1.13, 0.0, 1.2, 0.04, 0.55, 0.02, 0.51, 0.06, 0.12, 0.01, 0.01, 0.27, 0.15], "other_optical_frequencies_cm-1": [74, 75, 85, 89, 100, 126, 131, 150, 172, 185, 194, 205, 208, 229, 236, 238, 260, 263, 271, 278, 295, 360, 447, 479], "highest_polar_longitudinal_frequency_cm-1": 496}, "ground_state": {"method": "r²SCAN", "program": "our DFT code", "energy_above_hull_meV_per_atom": 0, "magnetic_order_without_4f_moments": "antiferromagnetic"}, "notes_on_the_results": {"notes": ["Perturbation theory here doesn't take r²SCAN with spin, so the electronic permittivity is HSE06's, on the same structure. The field's k-mesh was a little too coarse. So HSE06's response is corrected by half of the change that PBEsol+U shows from that mesh to a converged one, since HSE06's electronic permittivity changed by about that share in our tests. Uncorrected, the mean electronic permittivity is 6.21.", "Of the 9.81 that the ions add to the mean permittivity, 2.30 comes from the vibration at 146 cm⁻¹ (kinetic energy 43% S, 37% Sm and 16% Al), 1.90 from that at 172 cm⁻¹ (47% S, 41% Sm and 10% Mn) and 1.20 from that at 209 cm⁻¹ (71% S and 21% Mn). The polar vibrations' mean frequency, weighted by what each adds and taken over inverse squares, is 171 cm⁻¹. That leaves out those under 90 cm⁻¹, which together add only 0.10.", "The lowest optical vibration's kinetic energy is 87% Sm and 13% S, and the highest one's 62% Al and 38% S.", "For comparison, the crystal was relaxed again and calculated wholly in PBEsol, with a U of 3.9 eV on Mn. Its volume there is 3.4% smaller. Its gap on the k-mesh is then 2.14 eV. That gives a mean electronic permittivity of 7.66 and a static one of 17.1, with the lowest vibration at 50 cm⁻¹. That relaxation, and any run in PBEsol with phonons or Berry phases, count in this record's times, but not in its values.", "The remaining notes are on the crystal's structure and ground state.", "Without a U, the gap in r²SCAN of a compound with moments on an open d shell can be several times too narrow."]}, "run_times": {"this_property": ["Our DFT code, r²SCAN finite-difference Γ-point phonons with their ground state (24 atoms, 45 k-points, spin-polarised): 24 min on 16 vCPUs (AMD EPYC).", "Our DFT code, r²SCAN single point with Berry-phase polarisation, 25 runs (24 atoms, 45 k-points, spin-polarised): 21 to 47 s each on 16 vCPUs, summing to 15 min.", "Our DFT code, HSE06 single point (24 atoms, 12 k-points, spin-polarised): 4.3 min on 16 vCPUs (AMD EPYC).", "Our DFT code, HSE06 DFPT permittivity and Born charges with their ground state (24 atoms, 12 k-points, spin-polarised): 34 min on 32 vCPUs (Intel Xeon).", "Our DFT code, PBEsol+U single point (24 atoms, 36 k-points, spin-polarised): 53 s on 4 vCPUs (AMD EPYC).", "Our DFT code, PBEsol+U single point, 2 runs (24 atoms, 96 k-points, spin-polarised): 30 to 32 s each on 16 vCPUs (AMD EPYC).", "Our DFT code, PBEsol+U single point with band energies, 6 runs (24 atoms, 96 k-points, spin-polarised): from 68 s to 92 s (both of those: bands at 61 k-points) on 16 vCPUs (AMD EPYC), summing to 8.0 min.", "Our DFT code, PBEsol+U DFPT permittivity and Born charges with their ground state (24 atoms, 12 k-points, spin-polarised): 99 s on 16 vCPUs (AMD EPYC).", "Our DFT code, PBEsol+U DFPT permittivity and Born charges with their ground state (24 atoms, 45 k-points, 288-point k-mesh for the field's response in a reduced basis, spin-polarised): 6.8 min on 32 vCPUs (Intel Xeon).", "Our DFT code, PBEsol+U relaxation (24 atoms, 36 k-points, spin-polarised, 8 steps): 2.0 min on 16 vCPUs (AMD EPYC).", "Our DFT code, PBEsol+U DFPT Γ-point phonons, permittivity and Born charges with their ground state (24 atoms, 45 k-points, 288-point k-mesh for the field's response in a reduced basis, spin-polarised): 16 min on 32 vCPUs (Intel Xeon).", "Together these used 46 vCPU-hours."]}}